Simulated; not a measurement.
{"step": "MoO2Br2* → MoOBr2* + O*", "covered_by": "Br*, 4 in the cell, or 3.6 a nm²", "face": "Mo(110)", "about": "Part of a network of reactions for the thermal atomic layer deposition of Mo on itself. The slab was cut from the crystal at rev-vdW-DF2's lattice (a = 3.149 Å), and is 6.7 Å thick, with its lowest 50% of atoms held. In rev-vdW-DF2's tests of this slab with Cl, CO and an adatom, a finer k-mesh than the energies' moved an energy of adsorption by up to 0.03 eV (1.5%), a wider cell (where the site was the same) by 0.02 eV (0.8%), and more held layers by 0.02 eV (0.9%), where the percentages are of those energies' mean size. ", "method": "Plane-wave PAW DFT in our DFT code. rev-vdW-DF2 made the structures and vibrations, from starts that learned potentials proposed, and r²SCAN+rVV10, optB88-vdW and RPBE are single points on those structures. optB88-vdW is close kin to rev-vdW-DF2, so their agreement shows little. RPBE has no dispersion, so it binds large fragments too weakly, to the slab and to each other. A star marks what is adsorbed. Energies are electronic, with no zero-point energy unless they say so. PET-MAD ran with D3 dispersion. The slab is Mo64, with its lowest 32 atoms held, in a cell of 1.12 nm² by 22.5 Å, with a dipole correction. Its k-mesh is 2×2 shifted for structures and 3×3 for energies, which are extrapolated from a Gaussian smearing of 0.2 eV. Each energy had a search for lower electronic states. rev-vdW-DF2's also tested for a magnet, and the other methods have spin only where it found one. In a bond or a structure the slab's atoms are marked (s) and the layer's (l), and z is from the slab's highest atom under the layer alone. Atoms count as bonded within 1.22 times the sum of their covalent radii plus 0.1 Å, and hollows of different stacking aren't told apart. Wavenumbers are with the slab held still, so by the reduced mass the stretch of a bond to one of its atoms is too low, by up to about half where that atom is much the lighter. The layer is held still too, so the stretch of a heavy atom's bond to one of its light atoms can be several times too low. The layer's copies are spectators, and whatever the equation names is added to them. Every structure has that same count, which stay whole on the slab but are arranged anew, and its energy is taken against the layer alone, as its own search arranged it, which needn't be the lowest way. What is added can squeeze the spectators into the rest of a small cell, which can cost more than on a wide face at this coverage. Only a metal atom that is added, bare or in a complex, may bond to spectators, and not if one of its ligands is their like. Any other bond to one counts as another species, and so as another step. Whether such a layer would form, or last at a process's temperature, isn't tested here. Each reactant and product is at its lowest found, in a cell of its own with the whole layer. But MoO2Br2* was sought by landing the free molecule, so a lower form may lie behind a barrier. A path may pass through such a form, and the values still count from the given one.", "the_layer_alone_in_rev-vdW-DF2": {"copies_by_their_bonds": {"Br to 3 Mo": 4}}, "search": "The learned potential PET-MAD began 18 scans and 40 guesses with the bonds half made, tried tops in 64 further arrangements of the spectators, and refined the lowest. DFT tried 3 of its lowest paths, and a lower one may exist. Moves between sites, of the spectators too, are taken to be faster than the step.", "known_errors": ["Against 15 barriers of small molecules on Ru, Rh, Ir and NiAl, derived from measurements (three are those of functionals that match molecular beams, one of them RPBE), the mean absolute error was 0.41 eV (46% of the mean size) in rev-vdW-DF2, 0.50 (55%) in r²SCAN+rVV10, 0.35 (39%) in optB88-vdW and 0.16 (18%) in RPBE. On average rev-vdW-DF2 put the 7 from the gas 0.56 eV (77%) too low, the 5 splittings on the surface 0.29 eV (31%) too low and the 3 recombinations 0.28 eV (22%) too high. In rev-vdW-DF2, 29 differences between them of over 0.2 eV (0.87 on average) were 58% off, and 86% had the right sign. So rev-vdW-DF2 missed our pass mark (0.2 eV and 25%, with differences under 50% off and 85% right in sign). RPBE met it. Trends between faces are barely tested. No measured case had a halogen, a precursor or a large ligand, or was on Mo or a silicide.", "In all 26 whole reactions that were checked against tabulated enthalpies (of metal halides, carbonyls and RuO₄), all four methods put the way from the gaseous precursor to the film too far uphill, by a mean 1.6 to 1.9 eV a molecule (47% to 57% of the mean size). Their spread doesn't show this error, and how it's shared among the steps is unknown.", "That check is of clean faces. Among spectators only two values were checked, water's binding among O on Ru and CO's barrier to burning among O on Rh (with 0.44 of a layer, against the measured 0.5), and the mean absolute error was 0.18 eV (20% of the mean size) in rev-vdW-DF2, 0.33 (37%) in r²SCAN+rVV10, 0.18 (21%) in optB88-vdW and 0.27 (30%) in RPBE. These are too few for a pass.", "A lower arrangement may exist. A fragment that is no step's reactant has seldom had such a start.", "Of 161 random states and tops on covered faces, a search twice as long from another seed found one lower by over 0.1 eV for 29 (18%), by 1.12 eV at most, and only a higher one for 25. It found one for 1 of the 2 that had none.", "In 14 random cases with no spin in the narrower cells, VASP's r²SCAN+rVV10 gave the saddles' heights over their two ends within 0.008 eV of this program's on average (1.0% of their mean size), and 0.04 eV at worst."], "outcome": "The top is a saddle that was converged on DFT's forces, with a negative curvature along its mode. DFT relaxations from its two sides gave the structures before and after it. Those could stop at 0.05 eV/Å, so either may be a shelf and no true minimum.", "top_above_the_reactants_eV": {"covered": {"rev-vdW-DF2": 0.72, "r²SCAN+rVV10": 0.82, "optB88-vdW": 0.66, "RPBE": 0.61, "range": "0.21 eV, 30% of their mean size (0.16 eV without RPBE)"}, "clean": {"rev-vdW-DF2": 0.36, "r²SCAN+rVV10": 0.34, "optB88-vdW": 0.34, "RPBE": 0.33}}, "top_above_the_free_molecule_eV": {"covered": {"rev-vdW-DF2": -4.12, "r²SCAN+rVV10": -4.67, "optB88-vdW": -4.12, "RPBE": -1.8, "range": "2.87 eV, 78% of their mean size (0.55 eV without RPBE)", "signs": "agree"}, "clean": {"rev-vdW-DF2": -5.08, "r²SCAN+rVV10": -5.71, "optB88-vdW": -5.03, "RPBE": -2.97}}, "rise_of_the_top_from_the_clean_face_eV": {"rev-vdW-DF2": 0.96, "r²SCAN+rVV10": 1.04, "optB88-vdW": 0.91, "RPBE": 1.18, "range": "0.27 eV, 26% of their mean size (0.13 eV without RPBE)", "signs": "agree"}, "entrance": "PET-MAD pressed the molecule through the layer onto the slab and lifted it off in several ways, and DFT relaxed only the highest point of the lowest one or two, with the height of its centre held and springs that keep its bonds from stretching far, which can raise it. A point whose layer then moved by over 0.8 Å is passed over, so the easiest way in may be lower. It lay 3.3 Å from the slab, and at -0.52 eV against the free molecule in rev-vdW-DF2. So no clear barrier over the gas was seen, but the potential may hide one further in.", "rates": {"about": "By transition-state theory, at kT/h over the highest in free energy of the top and the two sides, with no tunnelling, diffusion or count of equivalent paths. Where two fragments meet, a constant is per site, and is to be multiplied by both coverages. The adsorbate's atoms vibrate harmonically on a rigid slab, with imaginary modes and those under 50 cm⁻¹ raised to that, which understates the entropy of what is loosely bound. They leave out the layer's own vibrations and the entropy of its arrangements. The products apart have no energy here, so no rise to them is counted.", "°C": [200, 300, 400], "forward": {"rev-vdW-DF2_zero_point_change_to_the_top_eV": -0.02, "rev-vdW-DF2_prefactor_over_the_top_at_300_°C_per_s": "6.9e+12", "log10_rate_constant_per_s": {"rev-vdW-DF2": [5.4, 6.7, 7.7], "r²SCAN+rVV10": [4.3, 5.8, 6.9], "optB88-vdW": [6.1, 7.3, 8.1], "RPBE": [6.5, 7.6, 8.4], "range": [2.2, 1.8, 1.5], "range_without_RPBE": [1.8, 1.5, 1.2]}}, "from_the_gas": {"about": "Of an ideal gas that is trapped at every collision, and then either leaves or takes this step, on 15 sites a nm². It assumes a free way to where the path begins, which may be a ready hole in the layer, so the real chance may be orders of magnitude lower.", "collisions_per_site_and_s_at_10_Pa": [4800.0, 4300.0, 4000.0], "log10_chance_per_collision_if_the_way_in_is_free": {"rev-vdW-DF2": [0.0, 0.0, 0.0], "r²SCAN+rVV10": [0.0, 0.0, 0.0], "optB88-vdW": [0.0, 0.0, 0.0], "RPBE": [0.0, 0.0, 0.0], "range": [0.0, 0.0, 0.0], "range_without_RPBE": [0.0, 0.0, 0.0]}}}, "in_rev-vdW-DF2": {"apart": {"MoO2Br2*": "Mo to 4 Mo; Br to 2 Mo; Br to 3 Mo; O to 2 Mo; O to 3 Mo", "O*": "O to 3 Mo"}, "along_the_path": {"before": {"eV_against_the_top_on_the_structures_mesh": -0.56, "parting_Mo1–O4_Å": 2.1, "bonded": "Mo to 4 Mo; Br to 2 Mo; Br to 1 Mo; O to 3 Mo (×2)"}, "top": {"eV_against_the_top_on_the_structures_mesh": 0.0, "parting_Mo1–O4_Å": 2.67, "bonded": "Mo to 3 Mo; Br to 1 Mo; Br to 2 Mo; O to 3 Mo; O to 2 Mo"}, "after": {"eV_against_the_top_on_the_structures_mesh": -0.68, "parting_Mo1–O4_Å": 3.9, "bonded": "Mo to 5 Mo; Br to 1 Mo; Br to 3 Mo; O to 3 Mo; O to 2 Mo"}}, "at_the_top": {"bonds_to_the_slab_Å": {"Mo1–Mo(s)": [2.5, 2.5, 2.8], "Br2–Mo(s)": [2.74], "Br3–Mo(s)": [2.72, 2.93], "O4–Mo(s)": [2.02, 2.1, 2.17], "O5–Mo(s)": [2.09, 2.12]}, "own_bonds_Å": {"Mo1–Br2": 2.57, "Mo1–Br3": 2.65, "Mo1–O5": 1.97}, "bader_charge_e": -2.22, "bader_charges_e": {"Mo1": 0.91, "Br2": -0.51, "Br3": -0.49, "O4": -1.08, "O5": -1.05}, "work_function_eV": {"the_layer_alone": 4.43, "with_it": 4.44}, "wavenumbers_cm-1": "79i 51 55 82 94 110 161 185 191 231 268 362 387 489 524", "to_the_nearest_spectators_Å": ["O5–Br(l) 3.23", "O4–Br(l) 3.37", "Br2–Br(l) 3.65"], "structure_Å": "Mo1 0.00 0.00 1.94; Br2 0.05 2.45 2.73; Br3 2.57 -0.37 2.47; O4 -2.54 0.46 1.27; O5 -0.90 -1.73 1.66; Mo(s) -1.35 -0.61 -0.08; Mo(s) 0.44 2.02 0.05; Mo(s) 1.48 -0.49 -0.02; Mo(s) 4.16 -0.51 0.01; Mo(s) -2.25 2.01 0.01; Mo(s) -4.11 -0.50 0.12; Mo(s) -0.33 -3.06 0.16; Br(l) -0.55 -4.91 2.13; Br(l) -4.23 -2.33 2.13; Br(l) 3.43 3.69 2.11"}}, "doubts": ["Some of these results are doubtful; see the notes after them."], "notes_on_the_results": {"doubts": ["On PET-MAD 6 of 56 starts of MoO2Br2* broke up, so it may split where it reaches the slab, as most of those starts put it in a ready hole in the layer. Its state is only the lowest that stayed whole.", "On PET-MAD 97 of 112 starts of MoO2Br2* on the clean face broke up, so it may split as it lands. Its state is only the lowest that stayed whole."]}, "run_times": ["a search for a fragment's layers with the learned potential PET-MAD (78 atoms): 1,186 s on 16 vCPUs (AMD EPYC).", "anneals by molecular dynamics, and relaxations with a learned potential, and not DFT (68 atoms): 87 s on one shared H100.", "relaxations with a learned potential, and not DFT (68 atoms): 1 s on one shared H100.", "rev-vdW-DF2 relaxation of a slab in our DFT code, 5 runs (68 atoms): 43 to 48 s each on 16 vCPUs (AMD EPYC).", "rev-vdW-DF2 single point on a slab in our DFT code, with a search for lower electronic states, 3 runs (68 to 73 atoms): 23 to 829 s each on 16 vCPUs (AMD EPYC, Intel Xeon).", "a search for a fragment's poses with the learned potential PET-MAD (69 atoms): 492 s on 16 vCPUs (AMD EPYC).", "a search for a step's saddles with the learned potential PET-MAD, 2 runs (69 to 73 atoms): 865 to 1,857 s each on 16 vCPUs (AMD EPYC, Intel Xeon).", "a search for a fragment's poses among spectators with the learned potential PET-MAD (73 atoms): 461 s on 16 vCPUs (AMD EPYC).", "rev-vdW-DF2 search for a saddle and its ends in our DFT code, with the learned potential PET-MAD choosing the steps (73 atoms): 823 s on 16 vCPUs (AMD EPYC).", "r²SCAN+rVV10 single point on a slab in our DFT code, with a search for lower electronic states, 2 runs (68 to 73 atoms): 98 to 251 s each on 16 vCPUs (AMD EPYC).", "optB88-vdW single point on a slab in our DFT code, with a search for lower electronic states, 2 runs (68 to 73 atoms): 29 to 47 s each on 16 vCPUs (AMD EPYC).", "RPBE single point on a slab in our DFT code, with a search for lower electronic states, 2 runs (68 to 73 atoms): 28 to 43 s each on 16 vCPUs (AMD EPYC).", "rev-vdW-DF2 force constants of an adsorbate by finite differences in our DFT code (73 atoms): 757 s on 16 vCPUs (Intel Xeon)."]}